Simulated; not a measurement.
{"formula": "PdTe2", "space_group": "Pa-3", "property": "optical response and colour of a metal", "method": {"name": "r²SCAN", "program": "dft", "known_error": "In our tests on 21 metals, its reflectance near 633 nm missed the measured one by 4 percentage points in the median, but by 19 to 28 in copper, TiN and AuAl₂, and in an earlier test by 38 in VN."}, "notes": ["The spectrum is that of independent particles, without local fields or spin–orbit coupling. The free electrons' damping isn't calculated, but taken as 0.1 eV. The transitions between bands are smeared by 0.1 eV, and their lifetimes, which would smooth peaks and dips, are left out.", "A reflectance is a flat surface's at normal incidence, and the colour is that of its mirror reflection in daylight. They and ε are means over polarisations. The film is free-standing and has that mean ε, and the sunlight is AM1.5G. The sphere is far smaller than the wavelength, and a value for a range is a mean over photon energy. The dip is the lowest clear local minimum from 390 to 750 nm, and its place is only rough.", "The lowest plasmon is taken as the first energy at which ε₁ rises through zero with an ε₂ under 2, or under 5 if that zero is sharp. The strongest peak of energy loss can lie far higher."], "structure": {"cell": {"a": 6.667}, "sites": [["Pd", "4a", 0, 0, 0], ["Te", "8c", 0.373, 0.373, 0.373]], "relaxed_in": "r²SCAN", "starting_structure": "a calculated one from the Alexandria database"}, "values": {"unscreened_plasma_energy_of_free_electrons_eV": 3.16, "lowest_plasmon_eV": 5.7, "interband_onset_eV": null, "reflectance_percent": {"450 nm": 49, "550 nm": 55, "633 nm": 60, "650 nm": 61}, "permittivity_at_633_nm": {"ε1": -6.5, "ε2": 18}, "dip_in_reflectance": {"wavelength_nm": 400, "reflectance_percent": 47}, "interband_ε2": {"0.5 eV": 77, "0.75 eV": 37, "1 eV": 26, "1.25 eV": 32, "1.5 eV": 26, "2 eV": 17, "3 eV": 12, "5 eV": 4.9}, "plasmonic_quality_−ε1/ε2_at_633_nm": 0.37, "colour_CIELAB": {"L*": 79, "a*": -1, "b*": 5, "C*": 5}, "sunlight_absorbed_by_an_opaque_piece_percent": 39, "daylight_through_a_10_nm_film_percent": 26, "absorption_of_a_small_sphere_in_water_um2_per_um3": {"400 to 700 nm": 18, "700 to 1350 nm": 5.2}, "mean_interband_ε2_from_800_to_2500_nm": 35}, "measured": ["Measured on PdTe2 (P-3m1): plasma energy 4.5 eV (in the basal plane, 10 K, infrared reflectivity)."], "ground_state": {"method": "r²SCAN", "program": "dft", "energy_above_hull_meV_per_atom": 43, "magnetic_order": "none"}, "notes_on_the_results": {"notes": ["With the transitions between bands, the lowest plasmon lies at 5.70 eV, where the mean ε₁ rises through zero and ε₂, with the free electrons' part, is 3.5. With such a loss a zero counts only if its width is under a fifth of its energy, and this one's width is 1.07 eV.", "The mean ε₂ of the transitions between bands is already over 1 at 0.3 eV, the lowest energy that is looked at, so no onset is given. A clear window, in which it stays under 1 just above the plasmon, is looked for only where the plasmon lies under 5 eV.", "The absorption of a small sphere of it in water has no strong, clear peak between 0.5 and 5 eV, but rises to 100 μm² per μm³ by 5 eV. The sphere's plasmon needs ε₁ near −3.5 and a small ε₂.", "The remaining notes are on the crystal's structure and ground state.", "The crystal lies 43 meV per atom above another structure of this formula, a measured one (COD 2004955) in space group P-3m1."]}, "run_times": {"this_property": ["r²SCAN single point with independent-particle optics (12 atoms, 250 k-points, 204 bands, k·p interpolation between the k-points): 2.1 min on 4 vCPUs (Intel Xeon)."]}}